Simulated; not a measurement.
{"formula": "PbMoP2O8", "space_group": "C2/c", "property": "relaxed structure and formation energy", "method": {"name": "r²SCAN+U (U = 2.7 eV on Mo)", "program": "dft", "known_error": "On oxides and halides with a U in our tests, it missed measured formation enthalpies by 0.03 eV per atom and volumes by 1% on average. Its competing phases and elements may have used any of our builds. Put on one zero, their energies agreed within 0.13 meV per atom in nine of ten, but about one magnetic run in fifty ended in another state."}, "notes": ["A learned potential took the relaxation's first steps, and DFT finished it. No distortion of lower symmetry was looked for, except any that an order of spins or orbitals brings, so the crystal may be unstable against one.", "The values with spin–orbit coupling rest on a further run, with no atom moved and the spins started along c. All the others leave it out. In our tests on four compounds of Pb, formation energies lay 0.12 eV per atom below measured enthalpies on average without the coupling, and 0.03 below with it.", "The hull is built from a list of measured and predicted phases of these elements, in the same method. Most of those were relaxed by a learned potential and then loosely by DFT, which in a few left the potential's cell as it was.", "The energies of the metals with a U, and of O₂, F₂ and Cl₂, each have a shift that is fitted to measured formation enthalpies.", "A label such as P1 counts that element's sites, in the structure's order.", "The formation energy is relative to fcc Pb, Mo's fitted energy, black P (measured enthalpies usually start from red P or else from white P, which lies higher) and O₂'s fitted energy.", "Our list of phases has no other structure of this formula, so none was compared.", "Its gap is called direct or indirect in the zone of the magnetic cell, which is twice as large as the crystal's primitive cell and folds its bands.", "The gap in r²SCAN+U may be too narrow, but a U on Mo or W can also open a gap in a crystal that is really a metal.", "r²SCAN+U can choose the wrong magnetic order, or give one to a crystal that really has none."], "caution": "Some of these results are doubtful; see the notes after them.", "values": {"formation_energy_eV_per_atom": -2.284, "energy_above_hull_meV_per_atom": 0, "band_gap_eV": 1.33, "gap_is_direct": false, "least_direct_gap_eV": 1.35, "density_g_per_cm3": 5.03, "volume_Å3_per_atom": 13.57, "magnetic_order": "antiferromagnetic", "kind_of_order_is_decided_in_this_method": true, "net_moment_μB_per_formula_unit": 0.0, "formation_energy_with_spin_orbit_eV_per_atom": -2.254, "band_gap_with_spin_orbit_eV": 1.33, "dimensions_of_bonding": 3, "is_polar": false, "nearest_neighbours_Å": {"P–O": 1.51, "Mo–O": 1.85, "Pb–O": 2.39}, "neighbours": {"Pb": "6 O at 2.39 to 2.80 Å [2 more O at 3.28 to 3.37 Å]", "Mo": "6 O at 1.85 to 2.10 Å [MoO₆ octahedron, uneven bonds, angles 83 to 96°]", "P1 and P2": "4 O at 1.51 to 1.59 Å", "O1": "2 P at 1.59 Å (158° apart)", "O2": "2 Mo at 1.85 Å (169° apart)", "O3 and O5": "1 P at 1.53 to 1.54 Å and 2 Pb at 2.39 to 2.69 Å", "O4 and O9": "1 P at 1.55 Å, 1 Mo at 2.04 to 2.05 Å (P–O–Mo 136 to 143°) and 1 Pb at 2.70 to 2.80 Å", "O6, O7 and O8": "1 P at 1.51 to 1.52 Å and 1 Mo at 2.05 to 2.10 Å (P–O–Mo 138 to 144°)"}, "shortest_distances_of_other_pairs_Å": {"Mo–Mo": 3.69}, "lowest_mixture_of_other_formulas": [{"formula": "Pb2Mo(PO4)(P2O7)", "space_group": "P2_1/c", "share_of_atoms": 0.708, "formation_energy_eV_per_atom": -2.289, "structure_is_from": "the Materials Project"}, {"formula": "MoO(PO4)", "space_group": "P4/n", "share_of_atoms": 0.292, "formation_energy_eV_per_atom": -2.251, "structure_is_from": "the Materials Project"}], "energy_above_that_mixture_meV_per_atom": -7}, "measured": ["Measured at an unlisted temperature: a = 14.098 Å, b = 14.187 Å, c = 6.559 Å and β = 102.08° (Leclaire et al., Journal of Solid State Chemistry 172, 412, 2003; COD 1531695). The relaxed volume is 1.6% larger. In the measured cell, the relaxed fractional coordinates put every atom within 0.07 Å of its measured place.", "Measured: volume 13.36 Å³/atom (diffraction)."], "structure": {"cell": {"a": 14.164, "b": 14.269, "c": 6.597, "beta": 102.2}, "sites": [["Pb", "8f", 0.1258, 0.1155, 0.4587], ["Mo", "8f", 0.1332, 0.3582, 0.814], ["P", "8f", 0.1126, 0.4039, 0.3034], ["P", "8f", 0.1269, 0.1345, 0.963], ["O", "4e", 0, 0.4252, 0.25], ["O", "4e", 0, 0.6299, 0.25], ["O", "8f", 0.0447, 0.1342, 0.0824], ["O", "8f", 0.1194, 0.215, 0.8036], ["O", "8f", 0.1276, 0.0444, 0.8372], ["O", "8f", 0.1365, 0.3446, 0.4992], ["O", "8f", 0.1382, 0.3489, 0.1267], ["O", "8f", 0.1596, 0.4992, 0.3327], ["O", "8f", 0.22, 0.1488, 0.1321]], "relaxed_in": "r²SCAN+U (U = 2.7 eV on Mo)", "before_relaxation": {"source": "a measured one from the Crystallography Open Database", "space_group": "C2/c", "cell": {"a": 14.098, "b": 14.187, "c": 6.559, "beta": 102.08}, "sites": [["Pb", "8f", 0.1265, 0.1162, 0.4581], ["Mo", "8f", 0.133, 0.3577, 0.8135], ["P", "8f", 0.1122, 0.4032, 0.3028], ["P", "8f", 0.1272, 0.134, 0.963], ["O", "4e", 0, 0.4205, 0.25], ["O", "4e", 0, 0.6316, 0.25], ["O", "8f", 0.0445, 0.1348, 0.0819], ["O", "8f", 0.1217, 0.2149, 0.8032], ["O", "8f", 0.1281, 0.0441, 0.8367], ["O", "8f", 0.138, 0.3446, 0.5006], ["O", "8f", 0.14, 0.3491, 0.1274], ["O", "8f", 0.1565, 0.4997, 0.3307], ["O", "8f", 0.2192, 0.1472, 0.1337]]}}, "notes_on_the_results": {"notes": ["Its formula gives only the ratio of its atoms. Judged by their distances, some form P2O7 groups.", "Through its 6 O, Pb shares edges with 1 Pb and 2 P, and corners with 2 Pb (Pb–O–Pb 132°), 2 Mo and 2 P. Through its 6 O, Mo shares corners with 2 Pb, 1 Mo (Mo–O–Mo 169°) and 5 P. Through its 4 O, P1 shares corners with 3 Mo and 1 P (P–O–P 158°). Through its 4 O, P2 shares edges with 2 Pb, and corners with 2 Pb and 2 Mo.", "The relaxed crystal is itself among the listed phases, one from the Materials Project, and the Materials Project or the COD lists a sample in its space group.", "Occupations of the d shells' natural orbitals, out of 1 for each spin, with U = 2.7 eV on Mo: Mo, majority 0.98, 0.75, 0.66, 0.34, 0.30 and minority 0.31, 0.27, 0.16, 0.15, 0.11.", "The electrons with a U may settle in several states, and this is the lowest that a search found in this cell."]}, "run_times": {"relaxation_and_ground_state": ["The learned potential PET-MAD, first guess at the structure, which DFT may not use (48 atoms): 16 s on 4 vCPUs (AMD EPYC).", "r²SCAN+U single point, 16 runs: from 11 s (48 atoms, 16 k-points, light settings) to 2.6 min (96 atoms, 40 k-points, spin-polarised) on 16 vCPUs, summing to 11 min.", "r²SCAN+U search for the lowest filling of the orbitals (48 atoms, 4 k-points, spin-polarised, light settings): 10 min on 4 vCPUs (AMD EPYC).", "r²SCAN+U search for the lowest filling of the orbitals (96 atoms, 3 k-points, spin-polarised, light settings): 31 s on 16 vCPUs (AMD EPYC).", "r²SCAN+U relaxation, 2 runs (spin-polarised): 61 s (48 atoms, 16 k-points, 8 steps) and 91 s (96 atoms, 8 k-points, 10 steps) on 16 vCPUs (AMD EPYC).", "r²SCAN+U single point, 4 runs (spin-polarised, light settings): from 43 s (48 atoms, 16 k-points) to 80 s (96 atoms, 8 k-points) on 16 vCPUs (AMD EPYC), summing to 4.1 min.", "r²SCAN+U single point with band energies, 4 runs (96 atoms, spin-polarised): from 52 s (6 k-points, bands at 10 k-points) to 2.9 min (40 k-points, bands at 37 k-points) on 16 vCPUs (AMD EPYC), summing to 8.1 min.", "r²SCAN+U+SOC single point with band energies (96 atoms, 6 k-points, bands at 10 k-points): 3.3 min on 16 vCPUs (AMD EPYC).", "Together these used 8.6 vCPU-hours."]}}